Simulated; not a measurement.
{"formula": "Sr2NF", "space_group": "Fd-3m", "property": "doping limits", "method": {"name": "r²SCAN supercells of the charged native defects, at one k-point, corrected for their size, and set against HSE06's band edges", "program": "VASP 6.6.1, with our DFT code for the band edges and the permittivity, and pydefect 0.10.1 for the correction", "known_error": "Where two crystals' limits differed by 0.75 eV or more, the one with the lower value had reached the higher measured carrier density in 26 of 26 p-type pairs, mostly against three oxides, and 36 of 47 n-type ones, and in wide gaps the limits can be too hopeful by 0.7 eV or more."}, "notes": ["The limits are from vacancies of Sr, N and F; interstitial Sr, N and F; the antisites F on N, F on Sr, N on Sr, Sr on F, Sr on N and N on F. Net charges are in brackets, with any spin. With its electrons paired, each is taken at its usual charges, or, if it has none, at growing charges of both signs, up to one that is too great for it, and beyond 4 only as far as its ions' full charges lead. Unpaired electrons are tried where one of those states has a level for them. A listed state needn't be the defect's stable one anywhere in the gap, and at a high charge may include carriers that the host traps beside it. The supercell has 64 atoms, and its images lie 10.6 Å apart. There, at one mean-value k-point, away from Γ, VASP relaxed 109 defect structures with PBEsol, and then, with r²SCAN, each defect's best at each charge that it held. A relaxation stops, often at its first step in the second functional, once it is predicted to gain under 4 meV more in the first or 8 meV in the second, and that gain is counted. One that runs out of steps may have up to 50 meV left. The size correction (after Kumagai and Oba) uses a static permittivity of 21.", "A limit is the Fermi level at which the first of these native defects costs nothing, and says nothing of whether a dopant dissolves or is shallow. The growth may be as rich in F as the element is at 0 K, and isn't limited by the hot gas.", "The remaining notes are on the crystal's structure and ground state.", "The gap in r²SCAN is typically 20 to 30% too narrow, by our tests."], "caution": "Some of these results are doubtful; see the notes after them.", "structure": {"origin_choice": 2, "cell": {"a": 10.644}, "sites": [["Sr", "32e", 0.2411, 0.2411, 0.2411], ["N", "16c", 0, 0, 0], ["F", "16d", 0.5, 0.5, 0.5]], "relaxed_in": "r²SCAN", "starting_structure": "a calculated one from the Open Quantum Materials Database"}, "values": {"host_band_gap_eV": 2.45, "p_type_limit_above_valence_band_eV": 0.9, "n_type_limit_below_conduction_band_eV": 0.58, "growth_for_these_limits": "the best for each doping"}, "ground_state": {"method": "r²SCAN", "program": "our DFT code", "energy_above_hull_meV_per_atom": 0, "magnetic_order": "none"}, "notes_on_the_results": {"notes": ["Aligned by the mean electrostatic potential, HSE06's valence-band top lies 0.51 eV below r²SCAN's, and its conduction-band bottom 0.18 eV above r²SCAN's, whose gap is 1.76 eV with the supercell's settings. The chemical potentials are bounded by the crystal's competing phases, calculated in our DFT code with r²SCAN at 0 K, and by N₂ at 1000 K and 1 bar, with free energies from CODATA and the NIST-JANAF tables. Any lower form of its own formula is ignored.", "p-type limit: 0.90 eV, counted from the valence-band top into the gap. With the Fermi level there, F on N (2+) costs nothing. This is in the growth that favours p-type doping most, with chemical potentials, counted from the elements at 0 K, of −0.51 eV for Sr, −1.03 eV for N and −6.23 eV for F, in equilibrium with N₂ gas at 1000 K and 1 bar and solid Sr₂N from the Materials Project.", "In that growth, with the Fermi level at the valence-band top, the formation energies, in the order in which the donors would pin it, are −1.80 eV for F on N (2+), −0.86 eV for the F vacancy (+), −1.52 eV for the N vacancy (2+, spin 1/2), −1.62 eV for the N vacancy (3+), −0.21 eV for the N vacancy (+), −0.30 eV for interstitial N (2+, spin 1/2), −0.41 eV for interstitial N (3+), 0.14 eV for interstitial N (+, spin 1), 0.84 eV for Sr on N (5+), 0.76 eV for Sr on F (3+), 1.19 eV for Sr on N (4+, spin 1/2), 1.14 eV for N on Sr (3+), 1.80 eV for Sr on N (3+), 1.26 eV for Sr on F (2+, spin 1/2), 1.88 eV for N on Sr (2+, spin 1/2), 2.51 eV for interstitial Sr (2+), 2.85 eV for Sr on N (2+, spin 1/2), 2.71 eV for Sr on F (+), 2.90 eV for N on Sr (+) and 5.41 eV for Sr on N (+). F on N (2+) has 6 Sr at 2.71 Å, where N had 6 Sr at 2.57 Å.", "n-type limit: 0.58 eV, counted from the conduction-band bottom into the gap. With the Fermi level there, interstitial F (−) costs nothing. This is in the growth that favours n-type doping most, with chemical potentials, counted from the elements at 0 K, of −0.26 eV for Sr, −1.54 eV for N and −6.23 eV for F, in equilibrium with solid SrF₂ from the Materials Project and solid Sr₂N from the Materials Project.", "In that growth, with the Fermi level at the conduction-band bottom, the formation energies, in the order in which the acceptors would pin it, are −0.58 eV for interstitial F (−), −0.82 eV for N on F (2−), −0.23 eV for the F vacancy (−), −0.19 eV for interstitial N (3−), 0.33 eV for interstitial N (4−, spin 1/2), 0.38 eV for N on F (−, spin 1/2), 0.89 eV for interstitial N (2−, spin 1/2), 0.95 eV for the N vacancy (2−, spin 1/2), 1.16 eV for the Sr vacancy (2−), 3.36 eV for N on Sr (3−), 1.33 eV for interstitial N (−), 4.27 eV for F on Sr (3−), 3.27 eV for N on Sr (2−, spin 1/2), 6.81 eV for Sr on F (3−, spin 1), 4.72 eV for F on Sr (2−, spin 1/2), 2.39 eV for the Sr vacancy (−, spin 1/2), 6.29 eV for Sr on F (2−, spin 3/2), 3.36 eV for N on Sr (−, spin 1), 10.30 eV for Sr on N (3−), 9.74 eV for Sr on N (2−, spin 1/2), 5.57 eV for F on Sr (−, spin 1), 6.09 eV for Sr on F (−, spin 1) and 6.98 eV for Sr on N (−, spin 2). Where a defect costs more at a greater charge, by these energies it never takes that charge with the Fermi level in the gap. For a lower form of F on Sr (3−) and N on Sr (5−) there is only a rough estimate from PBEsol, by which each would pin the Fermi level later. Interstitial F (−) has 4 Sr at 2.46 Å and 4 F at 2.85 Å.", "HSE06 often falls short in a gap this wide. DD-RSH-CAM, a hybrid whose exact exchange follows the crystal's screening in r²SCAN, puts the band edges 3.3 eV apart, by our DFT code and without spin–orbit coupling. With its edges in place of HSE06's, the same defects would give a p-type limit of 1.44 eV and an n-type limit of 0.89 eV. In our tests on four oxides and nitrides, published n-type limits lay within about 0.2 eV of DD-RSH-CAM's, and three p-type ones between the two hybrids'.", "Interstitial F (+) and F on Sr (+) are left out, since each doesn't hold that charge here, and takes electrons from the valence band or from distant atoms. The N vacancy (3−) and the N vacancy (−) are left out, since each doesn't hold that charge here, and gives electrons to the conduction band or to distant atoms. Whether a defect holds a charge was tested only in PBEsol or r²SCAN, so a state that is left out might be held with the Fermi level between r²SCAN's band edge and HSE06's. A hole or an electron in a wide orbital that is made of a band's own states is taken to move with that band's edge from r²SCAN to HSE06. The formation energies above include that change, which is 0.37 eV for Sr on N (+), 0.18 eV for interstitial N (4−, spin 1/2), 0.37 eV for Sr on N (3−) and 0.18 eV for Sr on N (2−, spin 1/2).", "Another form of this crystal is 2 meV per atom lower, so this one may be unstable to a distortion that this supercell can't hold."]}, "run_times": {"this_property": ["Our DFT code, r²SCAN single point (16 atoms, 3×3×3 k-mesh): 6 s on 4 vCPUs (AMD EPYC).", "Our DFT code, HSE06 single point with band energies (16 atoms, 3×3×3 k-mesh, bands at 2 k-points): 37 s on 16 vCPUs (AMD EPYC).", "Our DFT code, r²SCAN single point with band energies (16 atoms, 4×4×4 k-mesh, bands at 4 k-points): 9 s on 4 vCPUs (AMD EPYC).", "Our DFT code, r²SCAN DFPT Γ-point phonons, permittivity and Born charges with their ground state (16 atoms, 4×4×4 k-mesh, further k-points of its own for the field's response): 23 s on 16 vCPUs (AMD EPYC).", "pydefect, finite-size charge corrections, 160 runs: 2 to 4 s each on 4 vCPUs, summing to 6.5 min.", "Our DFT code, r²SCAN DFPT permittivity and Born charges with their ground state (16 atoms, 4×4×4 k-mesh, further k-points of its own for the field's response): 20 s on 16 vCPUs (AMD EPYC).", "Our DFT code, RPA@r²SCAN dielectric matrix at one q-point with its ground state (16 atoms, 1 k-point, 1,258 empty bands, 150 eV screening cutoff): 17 s on 16 vCPUs (AMD EPYC).", "Our DFT code, DD-RSH-CAM single point (16 atoms, 3×3×3 k-mesh): 19 s on 16 vCPUs (AMD EPYC).", "Our DFT code, DD-RSH-CAM's screened stand-in single point with band energies (16 atoms, 3×3×3 k-mesh, bands at 2 k-points): 32 s on 16 vCPUs (AMD EPYC).", "Its runs, timed or not, include those on the perfect crystal, and any on an element, but not those behind its hull of competing phases."]}}